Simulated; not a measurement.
{"formula": "PbTe", "space_group": "Fm-3m", "property": "point defect", "of": {"defect": "O on Te's site"}, "method": {"name": "HSE06 supercell at one k-point, with the atoms relaxed from where r²SCAN+rVV10 left them after a search in PBEsol, and corrected for its size, with r²SCAN+rVV10's changes of energy in a larger supercell of 128 atoms", "program": "VASP 6.6.1, with our DFT code for the band gap and the permittivities, and pydefect 0.10.1 for the correction", "known_error": "This sort of defect wasn't checked systematically, but donors' levels deeper than 0.1 eV were 0.3 eV from measured ones on average, and anion vacancies' 0.5 eV; those tests had no larger supercell and no relaxation in the hybrid."}, "notes": ["Charges from +2 to −2 were calculated, in a supercell of 54 atoms whose images lie 13.8 Å apart. There, at one mean-value k-point, away from Γ, VASP relaxed 15 defect structures with PBEsol, and then, with r²SCAN+rVV10, the best at each charge that the defect held. A relaxation stops, often at its first step in the second functional, once it is predicted to gain under 4 meV more in the first or 8 meV in the second, and that gain is counted. One that runs out of steps may have up to 50 meV left. The size correction (after Kumagai and Oba) uses a static permittivity of over 200.", "An electron that might trap itself beside it wasn't sought. Only the nearest neighbours are listed, so longer bonds may be left out.", "The remaining notes are on the crystal's structure and ground state.", "The ground state's two gaps alone don't show whether spin–orbit coupling has inverted the bands.", "Without spin–orbit coupling, the gap in r²SCAN+rVV10 of a compound of Pb, Bi or Po can be far wider than the real one, as it is in PbTe and Bi₂Te₃.", "With spin–orbit coupling a gap in r²SCAN+rVV10 is usually too narrow, unless the bands are inverted, so it needn't be nearer the real one than the gap without."], "values": {"host_band_gap_eV": 1.15, "stable_charges": [0], "transition_levels": []}, "structure": {"cell": {"a": 6.492}, "sites": [["Pb", "4a", 0, 0, 0], ["Te", "4b", 0.5, 0.5, 0.5]], "relaxed_in": "r²SCAN+rVV10", "starting_structure": "a measured one from the Crystallography Open Database"}, "ground_state": {"method": "r²SCAN+rVV10", "program": "our DFT code", "energy_above_hull_meV_per_atom": 0, "magnetic_order": "none"}, "notes_on_the_results": {"notes": ["VASP then relaxed the perfect cell and five of the defect's structures in HSE06, on the same lattice but without dispersion forces. The perfect cell's atoms hardly moved. The valence-band top is the perfect cell's highest level, moved by r²SCAN's step from its k-point to the true top, and the gap of 1.1 eV is HSE06's by our DFT code. These values leave out spin–orbit coupling, which narrows the ground state's gap by 0.93 eV.", "With r²SCAN+rVV10, VASP also relaxed the states that are stable or nearly so in a larger supercell, of 128 atoms whose images lie 18.4 Å apart, and corrected them likewise. That changed their energies by +0.03 eV at 0, +0.18 eV at −1 and +0.31 eV at −2. HSE06 wasn't run in that cell, and its energies at those charges are given the same changes. A still larger cell might move a level by up to as much again, either way.", "The defect is neutral at every Fermi level, with no level found in the gap. No positive state was found to be stable in the gap (though the crossing (+2/0) lies only 0.18 eV inside the valence band). No negative state was found to be stable in the gap (though the crossing (0/−2) lies only 0.06 eV inside the conduction band).", "Counting from the valence-band top, the study from r²SCAN+rVV10's energies, in the same gap, has (0/−2) at 1.10 eV.", "At a charge of 0, it has 3 Pb at 2.29 Å, where Te had 6 Pb at 3.25 Å (of which 3 Pb are now 4.14 to 4.19 Å away), and lies 1.0 Å off the site.", "At a charge of −2 it can rearrange, but the best such structure that was found misses being stable by 0.13 eV where it comes nearest: it has 4 Pb at 2.36 to 2.42 Å, where Te had 6 Pb at 3.25 Å (of which 2 Pb are now 4.17 Å away), and lies 1.2 Å off the site, and 2 Pb atoms have moved 1.2 Å towards the defect's site.", "The defect's own relaxation in HSE06 gained 0.02 eV at +2, 0.03 eV at +1, 0.02 eV at 0, 0.02 eV at −1 and 0.03 eV at −2."]}, "run_times": {"this_property": ["Our DFT code, r²SCAN single point, 2 runs (2 atoms): 3 s (8×8×8 k-mesh) and 6 s (5×5×5 k-mesh) on 4 vCPUs (Intel Xeon).", "Our DFT code, r²SCAN single point with band energies, 3 runs (2 atoms): from 3 s (5×5×5 k-mesh, bands at 47 k-points) to 5 s (5×5×5 k-mesh, bands at 13 k-points) on 4 vCPUs, summing to 12 s.", "Our DFT code, HSE06 single point with band energies (2 atoms, 6×6×6 k-mesh, bands at 1 k-point): 8 s on 16 vCPUs (AMD EPYC).", "Our DFT code, r²SCAN DFPT Γ-point phonons, permittivity and Born charges with their ground state (2 atoms, 7×7×7 k-mesh, 11×11×11 k-mesh for the density and further k-points of its own for the field's response): 38 s on 4 vCPUs (AMD EPYC).", "Our DFT code, r²SCAN DFPT Γ-point phonons with their ground state (2 atoms, 11×11×11 k-mesh): 12 s on 4 vCPUs (AMD EPYC).", "pydefect, finite-size charge corrections, 23 runs: 2 to 3 s each on 4 vCPUs, summing to 49 s.", "Its runs, timed or not, include those on the perfect crystal, and the semilocal search for the defect's structures."]}}